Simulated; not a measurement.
{"formula": "Ag3GeF7", "space_group": "Cm", "property": "second-order optical susceptibility", "method": {"name": "r²SCAN perturbation theory to third order, for the electrons at low frequency with the ions held", "program": "The DFT code, with our own scripts for the figures over directions", "known_error": "In our tests on CdTe, ZnGeP₂, GaAs and ZnO, whose gaps in r²SCAN are under 1.5 eV, the largest entries were 1.2, 1.2, 1.35 and 3.2 times those measured with infrared light (ZnO's by Zu et al., arXiv:2304.14532), and a smaller entry was far rougher."}, "notes": ["The response has local fields but no excitons, and keeps r²SCAN's own gap, which is about 1.2 eV on its k-mesh, though a mesh can miss the band edges.", "d is half of χ⁽²⁾, in Voigt's notation with x along a, y along b and z normal to both. Symmetry, and Kleinman's at low frequency, gives the entries that aren't listed, and all change sign in the inverted crystal.", "A powder's d is Kurtz and Perry's root mean square over orientations, which ignores phase matching. The largest d is a size, without its sign.", "Miller's ratio is the powder's d over the cube of the mean linear susceptibility.", "The remaining notes are on the crystal's structure and ground state.", "r²SCAN puts Cu's and Ag's filled d levels too high, so such a compound's gap is typically 1 to 2 eV too narrow, and can close."], "caution": "The crystal's structure or ground state is in some doubt; see the notes after the results.", "structure": {"cell": {"a": 7.933, "b": 7.545, "c": 5.74, "beta": 116.8}, "sites": [["Ag", "2a", 0, 0, 0], ["Ag", "4b", 0.0199, 0.2334, 0.4023], ["Ge", "2a", 0.5078, 0, 0.9138], ["F", "2a", -0.0115, 0, 0.6073], ["F", "2a", 0.3855, 0, 0.1173], ["F", "2a", 0.6434, 0, 0.7306], ["F", "4b", 0.1632, 0.3291, 0.1262], ["F", "4b", 0.359, 0.1709, 0.7092]], "relaxed_in": "r²SCAN", "starting_structure": "a calculated one from the Alexandria database"}, "values": {"powder_d_pm_per_V": 6.26, "largest_d_with_pump_and_harmonic_polarised_alike_pm_per_V": 15.0, "light_polarised_for_that_d": "at θ = 32° from z and φ = 180° from x", "d_pm_per_V": {"d33": 9.42, "d13": -5.52, "d31": 3.77, "d11": -1.97, "d32": -1.95, "d12": 1.02}, "refractive_indices_for_light_polarised": {"at θ = 66° from z and φ = 0° from x": 1.64, "along b": 1.708, "at θ = 24° from z and φ = 180° from x": 1.761}, "miller_ratio_pm_per_V": 0.908}, "ground_state": {"method": "r²SCAN", "program": "dft", "energy_above_hull_meV_per_atom": 26, "magnetic_order": "none"}, "notes_on_the_results": {"notes": ["The remaining notes are on the crystal's structure and ground state.", "The crystal's relaxation moved far from the starting structure."]}, "run_times": {"this_property": ["r²SCAN DFPT Raman tensors and χ⁽²⁾ with their ground state (11 atoms, 100 k-points, 5×5×5 k-mesh for the density and further k-points of its own for the field's response): 2.7 min on 16 vCPUs (AMD EPYC)."]}}